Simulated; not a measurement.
{"formula": "Zr4AlAs", "space_group": "P4/mcc", "property": "optical response and colour of a metal", "method": {"name": "r²SCAN", "program": "dft", "known_error": "In our tests on 21 metals, its reflectance near 633 nm missed the measured one by 4 percentage points in the median, but by 19 to 28 in copper, TiN and AuAl₂, and in an earlier test by 38 in VN."}, "notes": ["The spectrum is that of independent particles, without local fields or spin–orbit coupling. The free electrons' damping isn't calculated, but taken as 0.1 eV. The transitions between bands are smeared by 0.1 eV, and their lifetimes, which would smooth peaks and dips, are left out.", "A reflectance is a flat surface's at normal incidence, and the colour is that of its mirror reflection in daylight. They and ε are means over polarisations. The film is free-standing and has that mean ε, and the sunlight is AM1.5G. The sphere is far smaller than the wavelength, and a value for a range is a mean over photon energy.", "The lowest plasmon is taken as the first energy at which ε₁ rises through zero with an ε₂ under 2, or under 5 if that zero is sharp. The strongest peak of energy loss can lie far higher. Over 8 eV ε₁ often grazes zero, so the plasmon can be many eV wide, and another zero could have counted. Its energy hasn't been tested against measurement."], "values": {"unscreened_plasma_energy_of_free_electrons_eV": 3.08, "least_unscreened_plasma_energy_over_polarisations_eV": 2.64, "polarisation_of_plasmon_and_onset": "along c", "lowest_plasmon_eV": 17.19, "interband_onset_eV": null, "reflectance_percent": {"450 nm": 51, "550 nm": 55, "633 nm": 55, "650 nm": 55}, "permittivity_at_633_nm": {"ε1": 1.6, "ε2": 22}, "interband_ε2": {"0.5 eV": 53, "0.75 eV": 45, "1 eV": 35, "1.25 eV": 29, "1.5 eV": 23, "2 eV": 22, "3 eV": 12, "5 eV": 9.2}, "colour_CIELAB": {"L*": 79, "a*": -2, "b*": 4, "C*": 4}, "sunlight_absorbed_by_an_opaque_piece_percent": 43, "daylight_through_a_10_nm_film_percent": 22, "width_of_hyperbolic_range_eV": 0.0, "absorption_of_a_small_sphere_in_water_um2_per_um3": {"400 to 700 nm": 16, "700 to 1350 nm": 4.8}, "mean_interband_ε2_from_800_to_2500_nm": 36}, "structure": {"cell": {"a": 6.664, "c": 5.493}, "sites": [["Zr", "8m", 0.158, 0.3496, 0], ["Al", "2a", 0, 0, 0.25], ["As", "2c", 0.5, 0.5, 0.25]], "relaxed_in": "r²SCAN", "starting_structure": "a calculated one from the Alexandria database"}, "ground_state": {"method": "r²SCAN", "program": "dft", "energy_above_hull_meV_per_atom": 50, "magnetic_order": "none"}, "notes_on_the_results": {"notes": ["The free electrons' plasma energy is 3.08 eV (2.6 across c and 3.8 along c). The plasmon is given for light polarised along c, where the crystal conducts best. That polarisation's ε₁ first rises through zero at 2.94 eV, but with an ε₂ of 10 that is too damped to count as a plasmon. The lowest zero that is sharp, or has little loss, is the plasmon at 17.19 eV.", "For light polarised along c, the ε₂ of the transitions between bands is already over 1 at 0.3 eV, the lowest energy that is looked at, so no onset is given. A clear window, in which it stays under 1 just above the plasmon, is looked for only where the plasmon lies under 5 eV.", "At 633 nm, by axis, ε is 3.9 + 25i across c and −3.1 + 16i along c.", "The absorption of a small sphere of it in water has no strong, clear peak between 0.5 and 5 eV, but rises to 48 μm² per μm³ by 5 eV. The sphere's plasmon needs ε₁ near −3.5 and a small ε₂.", "From 0.57 eV to 2.33 eV, ε₁ is negative for one polarisation and positive for another, and that is the widest of several such stretches. But to count as hyperbolic it has to be larger in size than ε₂ in both, and no such range is 0.05 eV wide. Within that stretch it comes nearest at 1.00 eV, where ε is 9.8 + 32i across c and −25 + 45i along c.", "The remaining notes are on the crystal's structure and ground state.", "The crystal lies 50 meV per atom above another structure of this formula, one from our own calculations in space group I422."]}, "run_times": {"this_property": ["r²SCAN single point with independent-particle optics (12 atoms, 250 k-points, 178 bands, k·p interpolation between the k-points): 2.0 min on 4 vCPUs (AMD EPYC)."]}}